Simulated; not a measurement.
{"formula": "C15H10CdO6", "space_group": "P2/c", "property": "relaxed structure and formation energy", "method": {"name": "r²SCAN+rVV10", "program": "dft", "known_error": "On molecular and organic crystals with hydrogen in our tests, none with a Hubbard U, it put 14 formation energies 0.1 eV per atom below their measured enthalpies, and made volumes 5% too small, on average. Its competing phases and elements may have used any of our builds. Put on one zero, their energies agreed within 0.13 meV per atom in nine of ten, but about one magnetic run in fifty ended in another state."}, "notes": ["The hull is built from a list of measured and predicted phases of these elements, in the same method. Most of those were relaxed by a learned potential and then loosely by DFT, which in a few left the potential's cell as it was.", "The formation energy leaves out zero-point energy, which matters with so much hydrogen.", "An organic compound can lie far above the hull and still keep, since its bonds change only over high barriers.", "The groups are judged by their atoms' distances, and leave out bonds to metals.", "A label such as H1 counts that element's sites, in the structure's order.", "The formation energy is relative to hcp Cd, H₂ molecules, graphite and O₂ molecules.", "Our list of phases has no other structure of this formula, so none was compared.", "The gap in r²SCAN+rVV10 is typically 20 to 30% too narrow, by our tests."], "structure": {"cell": {"a": 14.846, "b": 6.316, "c": 6.712, "beta": 102.76}, "sites": [["Cd", "2e", 0, 0.1551, 0.25], ["H", "4g", 0.0382, 0.3981, 0.8491], ["H", "4g", 0.1816, 0.4571, 0.1354], ["H", "4g", 0.3149, 0.1041, 0.4844], ["H", "4g", 0.3344, 0.3708, 0.7495], ["H", "4g", 0.4662, 0.0673, 0.0954], ["C", "2f", 0.5, 0.475, 0.25], ["C", "4g", 0.1487, 0.0574, 0.9842], ["C", "4g", 0.239, 0.1649, 0.0539], ["C", "4g", 0.2442, 0.3725, 0.1276], ["C", "4g", 0.3196, 0.0559, 0.0435], ["C", "4g", 0.3294, 0.4683, 0.1925], ["C", "4g", 0.4047, 0.1526, 0.1081], ["C", "4g", 0.4108, 0.3589, 0.1856], ["O", "2e", 0, 0.5066, 0.25], ["O", "2f", 0.5, 0.6692, 0.25], ["O", "4g", 0.0735, 0.1624, 0.9694], ["O", "4g", 0.147, 0.1349, 0.435]], "relaxed_in": "r²SCAN+rVV10", "before_relaxation": {"source": "a measured one from the Crystallography Open Database", "space_group": "P2/c", "cell": {"a": 14.848, "b": 6.391, "c": 7.149, "beta": 103.09}, "sites": [["Cd", "2e", 0, 0.1607, 0.25], ["H", "4g", 0.021, 0.419, 0.837], ["H", "4g", 0.1913, 0.443, 0.141], ["H", "4g", 0.3122, 0.063, 0.495], ["H", "4g", 0.3328, 0.401, 0.745], ["H", "4g", 0.454, 0.089, 0.101], ["C", "2f", 0.5, 0.4737, 0.25], ["C", "4g", 0.1447, 0.073, 0.9822], ["C", "4g", 0.237, 0.1729, 0.0565], ["C", "4g", 0.2435, 0.3727, 0.1339], ["C", "4g", 0.3169, 0.0652, 0.0435], ["C", "4g", 0.3292, 0.4653, 0.1988], ["C", "4g", 0.4028, 0.1579, 0.1095], ["C", "4g", 0.4099, 0.3576, 0.1877], ["O", "2e", 0, 0.5072, 0.25], ["O", "2f", 0.5, 0.6633, 0.25], ["O", "4g", 0.071, 0.175, 0.9815], ["O", "4g", 0.1423, 0.1101, 0.4187]]}}, "values": {"formation_energy_eV_per_atom": -0.409, "energy_above_hull_meV_per_atom": 177, "cohesive_energy_eV_per_atom": 5.33, "band_gap_eV": 2.56, "gap_is_direct": true, "least_direct_gap_eV": 2.56, "density_g_per_cm3": 2.16, "volume_Å3_per_atom": 9.59, "magnetic_order": "none", "covalent_groups_of_non_metals_per_formula_unit": {"H2O": 1, "C15H8O5": 1}, "dimensions_of_bonding": 2, "is_polar": false, "nearest_neighbours_Å": {"H–O": 0.98, "H–C": 1.08, "C–O": 1.23, "C–C": 1.38, "Cd–O": 2.22}, "neighbours": {"Cd": "7 O at 2.22 to 2.58 Å", "H1": "1 O at 0.98 Å, facing 1 O at 1.72 Å (O–H···O 157°)", "H2, H3, H4 and H5": "1 C at 1.08 Å", "C1": "1 O at 1.23 Å and 2 C at 1.49 Å", "C2": "2 O at 1.26 and 1.28 Å (121° apart) and 1 C at 1.48 Å", "C3 and C8": "3 C at 1.40 to 1.49 Å", "C4, C5, C6 and C7": "1 H at 1.08 Å and 2 C at 1.38 to 1.40 Å (C–C–C 120 to 121°)", "O1": "2 H at 0.98 Å (104° apart) and 1 Cd at 2.22 Å", "O2": "1 C at 1.23 Å", "O3": "1 C at 1.28 Å and 2 Cd at 2.38 and 2.58 Å", "O4": "1 C at 1.26 Å and 1 Cd at 2.26 Å (C–O–Cd 99°)"}, "shortest_distances_of_other_pairs_Å": {"Cd–C": 2.76, "Cd–Cd": 3.89}, "lowest_mixture_of_other_formulas": [{"formula": "C", "share_of_atoms": 0.469}, {"formula": "H2O", "space_group": "R-3", "share_of_atoms": 0.375, "formation_energy_eV_per_atom": -1.067, "structure_is_from": "the Materials Project"}, {"formula": "Cd(OH)2", "space_group": "Cm", "share_of_atoms": 0.156, "formation_energy_eV_per_atom": -1.19, "structure_is_from": "the Materials Project"}], "energy_above_that_mixture_meV_per_atom": 177}, "measured": ["Measured at 173 K: a = 14.848 Å, b = 6.391 Å, c = 7.149 Å and β = 103.09° (Inorganica Chimica Acta, 2014; COD 1543584). The relaxed volume is 7.1% smaller. In the measured cell, the relaxed fractional coordinates put every atom but H within 0.20 Å of its measured place, and every H within 0.29 Å. A measured place of H is often rough, above all where it was found with X-rays, which hardly see H and put it too near the atom that it is bonded to."], "notes_on_the_results": {"notes": ["DFT reaches this structure both by itself and after a learned potential has taken the relaxation's first steps. No distortion of lower symmetry was looked for, except any that an order of spins or orbitals brings, so the crystal may be unstable against one.", "Its volume ends 7% smaller and its cell's c ends 6% shorter than in the measured structure from which it began. The calculation leaves out thermal and zero-point expansion.", "Through its 7 O, Cd shares edges with 2 Cd. That count leaves out C.", "The strongest bonds, judged by their lengths, form layers, and the shortest contact between those is H–O at 1.72 Å. Between atoms other than H it is O–O at 2.65 Å.", "No moments survive from a start with parallel spins.", "The band gap is direct, at the zone-boundary point k = (0.5, 0, 0). Here k is in the reciprocal axes of the conventional cell."]}, "run_times": {"relaxation_and_ground_state": ["The learned potential PET-MAD, first guess at the structure, which DFT may not use (64 atoms): 43 s on 4 vCPUs (AMD EPYC).", "r²SCAN+rVV10 single point, 2 runs (64 atoms, 18 k-points, spin-polarised): 16 s each on 16 vCPUs (AMD EPYC).", "r²SCAN+rVV10 relaxation, 5 runs (64 atoms): from 11 s (18 k-points, 2 steps) to 37 s (18 k-points, 12 steps) on 16 vCPUs (AMD EPYC), summing to 1.8 min.", "r²SCAN+rVV10 single point with band energies, 2 runs (64 atoms, 18 k-points): 14 s (bands at 22 k-points) and 32 s (bands at 56 k-points) on 16 vCPUs (AMD EPYC).", "Together these used 53 vCPU-minutes."]}}